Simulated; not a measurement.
{"material": "amorphous B₆₄N₂₉H₇ at 3.092 g/cm³", "family": "covalent amorphous films", "design": {"base": "B", "second": "N", "second_percent": 29, "third": "H", "third_percent": 7, "fourth": null, "fourth_percent": 0, "packing": 103}, "nominal_atomic_percent": {"B": 64.0, "H": 7.0, "N": 29.0}, "method": "One cell of this glass, which learned potentials quenched from the melt and DFT then relaxed. One cell's values scatter about the glass's. Springs hindered gas molecules from forming while it was hot, and where there is Si they also hinder any O from bonding to C or H. The density is an input. So fast a quench leaves far more dangling bonds than a real film has, and the composition may really crystallise or unmix. VASP then calculated the cells in r²SCAN+rVV10 at one k-point, without spin. A cell counts as relaxed if no force is over 0.15 eV/Å. A learned potential proposes how the ions follow a strain or a field, and directions in which it slides are pinned. That can leave one cell's modulus a fifth too high. The moduli are Voigt's averages, an upper bound. Neighbours are counted within 0.4 Å of the sum of their covalent radii but not across four-membered rings, and their means are over the atoms other than hydrogen. The mean bond length averages each kind of bond's median, and leaves out bonds to hydrogen. The formation energy is from the elements' crystals and molecules, whose runs had their own cutoff and k-meshes, with no correction. The electrons' responses are plain r²SCAN's. The spectrum is of independent electrons on a finer mesh, with the empty bands raised by HSE06's shift. The index is at 633 nm, from ε∞ in a finite field, with that spectrum's dispersion. A defect's absorption can pull a cell's index below √ε∞.", "check_against_measurements": {"summary": "Against measurements on deposited films, at their measured densities, this method's mean error, and its root-mean-square error in a change, were: Young's modulus 15% high and 31% (9 cases, and 4 with no value); index 31% high and 76% (10 cases, and 7 with no value); dielectric constant κ 4% low and 23% (13 cases, and 1 with no value). Over amorphous materials of all sorts, they were 1% high and 2% for 50 bond lengths, and 1% high and 13% for 53 coordination numbers. The index did no better than predicting no change. No formation energy or thermal conductivity was compared.", "properties": {"Young's modulus": {"bar": "missed, with an error in a change of 31%, against a bar of 22% and 143% for predicting no change", "least_change_taken_as_resolved": "37%"}, "dielectric constant κ": {"bar": "missed, with an error in a change of 23%, against a bar of 15% and 40% for predicting no change", "least_change_taken_as_resolved": "27%"}, "mean bond length": {"bar": "missed, with an error in a change of 2.7% among films, against a bar of 2% and 22% for predicting no change", "least_change_taken_as_resolved": "4%"}, "mean coordination number": {"bar": "missed, with an error in a change of 13% (15% among films), against a bar of 10% and 69% for predicting no change", "least_change_taken_as_resolved": "17%"}}, "failed": {"refractive index": "an error in a change of 76%, against a bar of 3.5% and 18% for predicting no change"}}, "atoms_in_the_cell": {"B": 68, "H": 7, "N": 31}, "density_g_per_cm3": 3.092, "youngs_modulus_gpa": 611.301, "mean_coordination": 4.646, "mean_bond_length_angstrom": 1.638, "formation_energy_ev_per_atom": -0.351, "pressure_gpa": 25.848, "bulk_modulus_gpa": 350.327, "shear_modulus_gpa": 252.776, "hse06_gap_between_levels_at_gamma_ev": 1.374, "failures": ["It gave no response to a field. The electrons didn't reach self-consistency."], "structure_from_the_learned_potential": {"cubic_cell_side_angstrom": 8.581, "positions_angstrom": {"B": [[0.966, 4.768, 0.674], [5.729, 0.586, 8.487], [2.047, 6.953, 2.339], [1.824, 6.219, 0.611], [1.312, 4.987, 4.618], [7.819, 8.134, 0.646], [5.558, 2.752, 4.318], [0.495, 7.487, 5.442], [3.757, 7.592, 7.039], [6.793, 0.669, 4.838], [3.984, 3.165, 6.278], [5.373, 7.088, 5.178], [7.228, 4.247, 0.383], [2.608, 3.413, 8.409], [7.321, 0.114, 7.728], [8.208, 4.506, 2.648], [2.274, 8.276, 7.08], [1.814, 1.031, 7.994], [6.483, 0.132, 1.566], [7.089, 6.437, 2.809], [8.095, 2.948, 4.72], [8.086, 6.519, 1.421], [4.277, 0.754, 5.193], [5.611, 2.262, 0.277], [4.98, 5.414, 6.752], [7.338, 2.541, 0.488], [3.422, 0.961, 7.49], [0.094, 6.359, 6.583], [6.452, 3.361, 6.669], [1.916, 5.34, 2.085], [1.24, 5.553, 7.582], [0.47, 0.751, 4.033], [1.037, 0.785, 1.099], [5.259, 1.291, 1.669], [4.926, 3.762, 0.038], [0.834, 7.545, 1.326], [1.484, 2.889, 6.298], [3.348, 0.243, 3.033], [3.34, 2.592, 3.841], [3.706, 8.07, 0.702], [3.215, 4.386, 2.117], [1.874, 0.822, 4.79], [0.374, 6.865, 2.954], [0.391, 2.252, 0.054], [0.146, 4.643, 6.743], [6.573, 4.916, 4.714], [2.041, 8.024, 0.282], [4.377, 6.584, 2.567], [7.254, 5.759, 7.093], [0.077, 3.004, 3.118], [6.684, 1.784, 7.628], [2.579, 5.273, 6.644], [5.823, 2.632, 2.69], [2.882, 7.154, 4.855], [7.728, 7.788, 6.453], [5.648, 6.188, 0.484], [7.149, 7.758, 3.972], [7.994, 1.169, 1.238], [6.596, 7.106, 1.352], [6.063, 0.535, 3.236], [0.382, 1.502, 2.584], [3.411, 5.779, 0.188], [5.662, 4.505, 2.333], [4.084, 4.918, 4.428], [7.423, 2.449, 2.204], [1.525, 2.703, 2.101], [5.837, 7.511, 2.839], [8.158, 1.179, 6.64]], "H": [[1.877, 1.98, 5.457], [5.151, 1.657, 6.78], [7.417, 5.565, 5.277], [5.95, 7.266, 7.351], [3.268, 1.403, 1.349], [5.127, 3.372, 2.059], [0.839, 6.789, 7.533]], "N": [[0.766, 1.902, 7.23], [2.641, 5.572, 5.065], [4.168, 7.801, 5.495], [5.237, 5.622, 5.178], [2.81, 3.063, 2.679], [6.669, 3.462, 5.135], [3.723, 6.021, 7.266], [6.839, 5.016, 3.19], [5.859, 4.728, 0.805], [4.339, 5.109, 2.927], [3.846, 0.64, 1.733], [4.427, 8.549, 8.067], [4.269, 6.673, 1.035], [3.217, 1.138, 4.157], [0.066, 7.845, 4.041], [8.027, 1.419, 5.141], [0.795, 5.358, 3.281], [7.421, 4.322, 7.386], [0.62, 3.868, 5.498], [8.206, 5.019, 1.171], [1.348, 3.264, 0.632], [3.09, 7.425, 3.292], [4.157, 1.657, 6.417], [3.566, 4.24, 0.556], [6.65, 7.801, 5.385], [5.974, 6.262, 7.533], [5.068, 3.932, 7.045], [1.835, 8.08, 5.607], [5.514, 1.233, 4.551], [2.666, 3.607, 6.902], [4.126, 3.427, 4.767]]}}, "structure_relaxed_by_dft": {"cubic_cell_side_angstrom": 8.581, "positions_angstrom": {"B": [[0.97, 4.762, 0.648], [5.683, 0.633, 8.502], [2.109, 6.95, 2.336], [1.805, 6.191, 0.533], [1.279, 5.057, 4.645], [7.9, 8.116, 0.598], [5.532, 2.785, 4.304], [0.522, 7.44, 5.404], [3.766, 7.584, 7.049], [6.772, 0.711, 4.888], [3.969, 3.172, 6.276], [5.384, 7.104, 5.195], [7.229, 4.208, 0.407], [2.621, 3.374, 8.413], [7.329, 0.115, 7.715], [8.23, 4.493, 2.653], [2.262, 8.271, 7.088], [1.819, 1.057, 8.015], [6.508, 0.133, 1.403], [7.064, 6.441, 2.769], [8.082, 2.963, 4.716], [8.117, 6.511, 1.41], [4.281, 0.77, 5.173], [5.615, 2.294, 0.25], [4.976, 5.42, 6.744], [7.301, 2.541, 0.588], [3.409, 0.98, 7.497], [0.06, 6.365, 6.538], [6.435, 3.344, 6.671], [1.914, 5.374, 2.076], [1.203, 5.542, 7.552], [0.479, 0.761, 4.044], [1.025, 0.716, 1.081], [5.196, 1.273, 1.641], [4.926, 3.791, 0.028], [0.874, 7.519, 1.36], [1.466, 2.915, 6.304], [3.361, 0.253, 3.037], [3.325, 2.603, 3.838], [3.706, 8.067, 0.692], [3.206, 4.408, 2.113], [1.874, 0.809, 4.838], [0.386, 6.851, 2.946], [0.353, 2.297, 0.056], [0.136, 4.619, 6.744], [6.569, 4.929, 4.686], [2.059, 7.943, 0.247], [4.395, 6.631, 2.562], [7.242, 5.697, 7.08], [8.553, 2.955, 3.093], [6.703, 1.769, 7.634], [2.572, 5.277, 6.639], [5.756, 2.627, 2.656], [2.904, 7.151, 4.852], [7.72, 7.822, 6.432], [5.676, 6.203, 0.471], [7.154, 7.772, 3.912], [7.995, 1.124, 1.154], [6.643, 7.118, 1.311], [6.205, 0.713, 3.132], [0.487, 1.461, 2.574], [3.394, 5.787, 0.191], [5.664, 4.541, 2.312], [4.073, 4.933, 4.42], [7.361, 2.059, 2.361], [1.479, 2.776, 2.113], [5.898, 7.603, 2.766], [8.175, 1.148, 6.611]], "H": [[1.88, 1.97, 5.483], [5.119, 1.656, 6.767], [7.426, 5.566, 5.194], [6.033, 7.262, 7.32], [3.198, 1.363, 1.36], [5.215, 3.403, 1.931], [0.75, 6.758, 7.546]], "N": [[0.75, 1.923, 7.232], [2.659, 5.578, 5.056], [4.181, 7.815, 5.491], [5.243, 5.638, 5.17], [2.773, 3.094, 2.695], [6.649, 3.473, 5.131], [3.723, 6.028, 7.261], [6.834, 5.025, 3.165], [5.861, 4.753, 0.792], [4.354, 5.13, 2.915], [3.828, 0.633, 1.727], [4.414, 8.566, 8.063], [4.29, 6.686, 1.026], [3.199, 1.144, 4.157], [0.063, 7.828, 4.028], [8.024, 1.436, 5.134], [0.774, 5.389, 3.29], [7.412, 4.287, 7.382], [0.608, 3.867, 5.483], [8.219, 5.006, 1.17], [1.35, 3.26, 0.624], [3.129, 7.428, 3.286], [4.14, 1.66, 6.406], [3.564, 4.239, 0.549], [6.649, 7.838, 5.334], [5.995, 6.253, 7.513], [5.056, 3.945, 7.037], [1.851, 8.05, 5.605], [5.528, 1.26, 4.53], [2.655, 3.625, 6.894], [4.121, 3.436, 4.766]]}}, "run_times": ["melt and quenches on learned NEPs in LAMMPS, and an anneal on PET-MAD-S 1.6, 6 runs (106 to 108 atoms): 8,154 to 8,608 s each on 4 vCPUs (AMD EPYC).", "r²SCAN+rVV10 relaxation in VASP, 6 runs (106 to 108 atoms): 269 to 568 s each on 16 vCPUs (AMD EPYC, Intel Xeon).", "r²SCAN response to a field in VASP, 3 runs (106 to 108 atoms): 543 to 676 s each on 16 vCPUs (AMD EPYC, Intel Xeon).", "a step, with no result: 2,624 s on 16 vCPUs (AMD EPYC).", "r²SCAN+rVV10 elastic constants in VASP, 5 runs (106 to 108 atoms): 422 to 937 s each on 16 vCPUs (AMD EPYC, Intel Xeon).", "HSE06 levels in VASP, 4 runs (106 to 108 atoms): 48 to 95 s each on 16 vCPUs (AMD EPYC, Intel Xeon).", "r²SCAN optical spectrum in VASP, 4 runs (106 to 108 atoms): 218 to 248 s each on 16 vCPUs (AMD EPYC, Intel Xeon).", "r²SCAN+rVV10 force constants in VASP, 2 runs (108 atoms): 521 to 594 s each on 16 vCPUs (AMD EPYC, Intel Xeon).", "r²SCAN response to a field in VASP, with no result: 2,048 s on 16 vCPUs (AMD EPYC).", "r²SCAN+rVV10 elastic constants in VASP, with no result: 831 s on 16 vCPUs (AMD EPYC)."]}